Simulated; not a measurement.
{"formula": "Sc3Ga5O12", "space_group": "Ia-3d", "property": "point defect", "of": {"defect": "interstitial Ga"}, "method": {"name": "DD-RSH-CAM supercell at one k-point, with the atoms held where r²SCAN left them after a search in PBEsol, and corrected for its size", "program": "VASP 6.6.1, with our DFT code for the band gap and the permittivities, and pydefect 0.10.1 for the correction"}, "notes": ["Charges from +3 to +1 were calculated, in a supercell of 80 atoms whose images lie 10.3 Å apart. There, at one mean-value k-point, away from Γ, VASP relaxed nine defect structures with PBEsol, and then, with r²SCAN, the best at each charge that the defect held. A relaxation stops, often at its first step in the second functional, once it is predicted to gain under 4 meV more in the first or 8 meV in the second, and that gain is counted. One that runs out of steps may have up to 50 meV left. The size correction (after Kumagai and Oba) uses a static permittivity of 21.", "VASP then ran DD-RSH-CAM on four of the defect's structures and on the perfect cell, with the atoms held. Those are the states that were stable in r²SCAN or might become so, and the hybrid hasn't tested any other charge. The valence-band top is the perfect cell's highest level, moved by r²SCAN's step from its k-point to the true top, and the gap of 6.7 eV is DD-RSH-CAM's by our DFT code. DD-RSH-CAM's share of exact exchange falls from 100% at short range to 24% at long range, which is the inverse of the crystal's electronic permittivity, and is half way between at 0.3 Å.", "Only its likeliest places were calculated, so a lower one may have been missed. Only the nearest neighbours are listed, so longer bonds may be left out.", "In our tests on nine oxides of Zn, Cd or main-group metals, DD-RSH-CAM's gap was always wider than the measured one, by 0.7 eV on average. So this gap may be too wide, and levels may lie nearer one edge or both than is given.", "The remaining notes are on the crystal's structure and ground state.", "The gap in r²SCAN is typically 20 to 30% too narrow, by our tests."], "caution": "Some of these results are doubtful; see the notes after them.", "structure": {"cell": {"a": 11.95}, "sites": [["Sc", "24c", 0.125, 0, 0.25], ["Ga", "16a", 0, 0, 0], ["Ga", "24d", 0.375, 0, 0.25], ["O", "96h", 0.0242, 0.0596, 0.6519]], "relaxed_in": "r²SCAN", "starting_structure": "a calculated one from the Alexandria database"}, "values": {"host_band_gap_eV": 6.74, "stable_charges": null, "transition_levels": [{"charges": "+3/+1", "above_valence_band_eV": 5.03, "below_conduction_band_eV": 1.71}, {"charges": "+1/0", "above_valence_band_eV": null, "below_conduction_band_eV": null}]}, "ground_state": {"method": "r²SCAN", "program": "our DFT code", "energy_above_hull_meV_per_atom": 51, "magnetic_order": "none"}, "notes_on_the_results": {"notes": ["The study in r²SCAN has these doubts. No charge more negative than +1 was calculated. The defect may rearrange again to take more carriers, so which of those are stable isn't known. The hybrid ran only on its structures, so a level beside a charge of 0 isn't settled here either.", "As the Fermi level rises through the gap, the defect's charge seems to go from +3 to +1, then 0. (+3/+1) lies 5.03 eV above the valence-band top and 1.71 eV below the conduction-band bottom. It takes more than one electron at once (negative U), and there the charge +2 lies 0.46 eV higher. (+1/0) isn't settled: at a charge of 0, its electron might trap itself in so polar a crystal, and no distortion that would trap it was calculated. It isn't known whether the defect can turn negative.", "Counting from the valence-band top, the study from r²SCAN's energies, in HSE06's gap of 5.4 eV, has (+3/+1) at 3.89 eV; (+1/0) not settled. That puts (+3/+1) 1.56 eV below HSE06's conduction-band bottom. Not all of that study's levels are settled.", "At a charge of +3, it has 6 O at 1.90 to 2.12 Å, and 2 O atoms have moved 0.6 to 0.8 Å off their sites. At a charge of +1, it has 3 O at 1.90 to 2.18 Å, and one Ga atom has moved 0.9 Å away from it."], "on_the_method": {"known_error": "This sort of defect wasn't checked systematically, but donors' levels deeper than 0.1 eV were 0.4 eV from measured ones on average, and anion vacancies' 0.2 eV."}}, "run_times": {"this_property": ["Our DFT code, r²SCAN DFPT permittivity and Born charges with their ground state (80 atoms, 3×3×3 k-mesh, further k-points of its own for the field's response): 5 s on one H100 GPU.", "Our DFT code, RPA@r²SCAN dielectric matrix at one q-point with its ground state (80 atoms, 1 k-point, 3,559 empty bands, 100 eV screening cutoff): 6.3 min on 16 vCPUs (AMD EPYC).", "Our DFT code, DD-RSH-CAM single point (80 atoms, 2×2×2 k-mesh): 4.3 min on 16 vCPUs (AMD EPYC).", "Our DFT code, r²SCAN single point (80 atoms, 3×3×3 k-mesh): 19 s on 4 vCPUs (Intel Xeon 6975P-C).", "Our DFT code, HSE06 single point (80 atoms, 2×2×2 k-mesh): 4.2 min on 16 vCPUs (Intel Xeon).", "Our DFT code, r²SCAN single point with band energies (80 atoms, 3×3×3 k-mesh, bands at 4 k-points): 25 s on 4 vCPUs (Intel Xeon 6975P-C).", "Our DFT code, r²SCAN DFPT Γ-point phonons, permittivity and Born charges with their ground state (80 atoms, 3×3×3 k-mesh, further k-points of its own for the field's response): 11 s on one H100 GPU.", "pydefect, finite-size charge corrections, 22 runs: 1 to 3 s each on 4 vCPUs, summing to 50 s.", "Its runs, timed or not, include those on the perfect crystal, and the semilocal search for the defect's structures."]}}